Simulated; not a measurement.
{"formula": "C5H9N2O8Tm", "space_group": "C222_1", "property": "electric field gradients and quadrupole couplings", "method": {"name": "r²SCAN+rVV10", "program": "our DFT code", "known_error": "In our tests on 74 crystals, 83 quadrupole couplings of various elements lay typically 10% from the measured ones, and within 25% four times in five, though small ones can be far off."}, "notes": ["The gradients are for atoms at rest. Vzz is the tensor's principal value of largest size. A coupling is the size of eQVzz/h, for the isotope's tabulated quadrupole moment Q (Stone, IAEA, INDC(NDS)-0833, 2021). A site's number counts its element's sites in the structure's order.", "Our tests had no ²H, and no ¹⁴N in a molecule. Where water or a CH₃, NH₃ or NH₄ group turns, a measured coupling is an average, and can be far smaller.", "Any hyperfine field from the 4f moments of Tm is left out.", "The remaining notes are on the crystal's structure and ground state.", "Tm is calculated as trivalent, with its 4f electrons held in the core, so their moment and levels are left out. Its PAW file is pslibrary's, regenerated with an added f projector that was set by agreement with VASP.", "Tm's empty 4f level may really lie below the conduction band, and narrow the gap.", "The gap in r²SCAN+rVV10 is usually too narrow, unless a real 4f level lies inside it."], "caution": "Some of these results are doubtful; see the notes after them.", "structure": {"cell": {"a": 6.564, "b": 18.171, "c": 8.292}, "sites": [["N", "8c", 0.1417, 0.0603, 0.3337], ["H", "4a", 0.2525, 0, 0], ["H", "4b", 0, 0.1536, 0.25], ["H", "4b", 0, 0.8111, 0.25], ["H", "8c", 0.1605, 0.0046, 0.3275], ["H", "8c", 0.207, 0.2088, 0.0573], ["H", "8c", 0.2395, 0.0915, 0.4005], ["Tm", "4b", 0, 0.3568, 0.25], ["C", "4a", 0.4206, 0, 0], ["C", "4b", 0, 0.0937, 0.25], ["C", "4b", 0, 0.8717, 0.25], ["C", "8c", 0.2335, 0.2555, 0.9746], ["O", "8c", 0.0121, 0.4491, 0.0715], ["O", "8c", 0.1669, 0.0961, 0.7725], ["O", "8c", 0.173, 0.3178, 0.0186], ["O", "8c", 0.1771, 0.257, 0.3436]], "relaxed_in": "r²SCAN+rVV10", "starting_structure": "a measured one from the Crystallography Open Database"}, "values": {"sites": {"N": {"Vzz_1e21_V_per_m2": -4.97, "asymmetry": 0.49, "Vzz_axis": "at 89° to the line to its nearest atom, an H", "isotope": "14N", "quadrupole_coupling_size_MHz": 2.46, "highest_NQR_line_MHz": 2.15}, "H1": {"Vzz_1e21_V_per_m2": 2.53, "asymmetry": 0.01, "isotope": "2H", "quadrupole_coupling_size_MHz": 0.175, "highest_NQR_line_MHz": 0.132}, "H2": {"Vzz_1e21_V_per_m2": 2.5, "asymmetry": 0.03, "isotope": "2H", "quadrupole_coupling_size_MHz": 0.173, "highest_NQR_line_MHz": 0.131}, "H3": {"Vzz_1e21_V_per_m2": 2.54, "asymmetry": 0.02, "isotope": "2H", "quadrupole_coupling_size_MHz": 0.175, "highest_NQR_line_MHz": 0.132}, "H4": {"Vzz_1e21_V_per_m2": 3.12, "asymmetry": 0.14, "isotope": "2H", "quadrupole_coupling_size_MHz": 0.215, "highest_NQR_line_MHz": 0.169}, "H5": {"Vzz_1e21_V_per_m2": 2.53, "asymmetry": 0.04, "isotope": "2H", "quadrupole_coupling_size_MHz": 0.175, "highest_NQR_line_MHz": 0.133}, "H6": {"Vzz_1e21_V_per_m2": 3.12, "asymmetry": 0.14, "isotope": "2H", "quadrupole_coupling_size_MHz": 0.215, "highest_NQR_line_MHz": 0.169}, "Tm": {"Vzz_1e21_V_per_m2": null}, "C1": {"Vzz_1e21_V_per_m2": 4.26, "asymmetry": 0.47}, "C2": {"Vzz_1e21_V_per_m2": 4.32, "asymmetry": 0.61}, "C3": {"Vzz_1e21_V_per_m2": 4.31, "asymmetry": 0.45}, "C4": {"Vzz_1e21_V_per_m2": 4.14, "asymmetry": 0.42}, "O1": {"Vzz_1e21_V_per_m2": -13.2, "asymmetry": 0.49, "isotope": "17O", "quadrupole_coupling_size_MHz": 8.19, "highest_NQR_line_MHz": 2.36}, "O2": {"Vzz_1e21_V_per_m2": -11.8, "asymmetry": 0.56, "isotope": "17O", "quadrupole_coupling_size_MHz": 7.33, "highest_NQR_line_MHz": 2.08}, "O3": {"Vzz_1e21_V_per_m2": -12.0, "asymmetry": 0.55, "isotope": "17O", "quadrupole_coupling_size_MHz": 7.45, "highest_NQR_line_MHz": 2.12}, "O4": {"Vzz_1e21_V_per_m2": -12.2, "asymmetry": 0.59, "isotope": "17O", "quadrupole_coupling_size_MHz": 7.56, "highest_NQR_line_MHz": 2.14}}}, "ground_state": {"method": "r²SCAN+rVV10", "program": "our DFT code", "energy_above_hull_meV_per_atom": 122, "magnetic_order_without_4f_moments": "none"}, "notes_on_the_results": {"notes": ["In 10²¹ V/m², Vzz comes out as +8.99 (asymmetry 0.91) at Tm. That isn't given as a value, since the 4f electrons are frozen as a round shell, which leaves out their own gradient.", "By Löwdin's projections, N's p orbital along the axis of Vzz holds 1.57 electrons, and the two across it 1.30 each on average. These counts move charge from anions to cations, so they compare only between sites with like neighbours, and to about 0.03 electron. In our tests such counts followed large changes of a gradient, but not always those of about 10%.", "Where the asymmetry is near 1, Vzz's sign and axis say little."]}, "run_times": {"this_property": ["Our DFT code, r²SCAN+rVV10 single point with electric field gradients (50 atoms, 72 k-points): 30 s on 16 vCPUs (AMD EPYC).", "Our DFT code, r²SCAN+rVV10 single point (50 atoms, 72 k-points): 23 s on 16 vCPUs (AMD EPYC).", "Together these used 14 vCPU-minutes."]}}